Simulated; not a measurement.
{"formula": "Pt4Zn", "space_group": "I4/m", "property": "orbital make-up of the electronic states", "method": {"name": "r²SCAN, with Löwdin's projections of the states", "program": "our DFT code", "known_error": "In our tests on 61 crystals, our DFT code and VASP agreed within 0.05 eV on a centre and 1 point on a share nine times in ten, but another choice of orbitals often changes a share by 10 to 60% of itself, and typically moves a centre by 0.1 eV, or by 0.3 for an early metal's d and 0.7 for a metal's p."}, "notes": ["Our DFT code projects the states on free atoms' orbitals, made orthogonal by Löwdin's method, and our own script averages over energy, so counts and shares are approximate.", "A shell's centre is the mean energy of the middle 80% of its filled states, over all its element's atoms, and its marks are the means around their 10% and 90% points. Its count includes its share of the bonds, so a formally empty shell has one too.", "In our tests against measurement (in arXiv:1505.05245 and arXiv:2007.11150), r²SCAN put the d states of Zn and Cd 1.6 to 3.2 eV too high.", "Energies are from the Fermi level, and states are counted down to −12 eV, or −17 for Zn 3d. A shell may have gaps between its marks, so its centre is a mean and needn't be a level. Weight in a distant band can pull a mark far out, and the centre too.", "Densities of states are of both spins, and are converged to about 5%, except beside narrow peaks and in dips. Those at the Fermi level are averaged over about 0.1 eV, so beside a steep edge they take in its tail.", "The rest of the states lies in shells that aren't named, such as most elements' outer s, or in no orbital, as between the atoms. Most metals' empty p shells aren't projected on, so their neighbours' counts and shares take in part of that weight.", "These states are calculated without spin–orbit coupling, which would split Pt 5d."], "structure": {"cell": {"a": 6.163, "c": 3.939}, "sites": [["Pt", "8h", 0.1993, 0.3932, 0], ["Zn", "2a", 0, 0, 0]], "relaxed_in": "r²SCAN", "starting_structure": "a calculated one from the Alexandria database"}, "values": {"filled_shells": {"Pt 5d": {"electrons_per_atom": 9.1, "centre_eV": -3.41, "lower_mark_eV": -6.1, "upper_mark_eV": -0.8}, "Zn 3d": {"electrons_per_atom": 10.0, "centre_eV": -7.36, "lower_mark_eV": -7.7, "upper_mark_eV": -6.1}}, "states_at_the_fermi_level_per_eV_per_atom": 1.0, "mean_states_per_eV_per_atom_in_ranges_from_the_fermi_level": {"−1.5 to 0 eV": 0.99, "−0.3 to 0 eV": 0.99, "0 to 0.3 eV": 0.85, "0 to 1.5 eV": 0.45}, "shares_at_the_fermi_level_percent": {"Pt 5d": 93, "the rest": 7}, "states_at_the_fermi_level_per_eV_per_atom_of_its_element": {"Pt 5d": 1.16, "Zn 3d": 0.009}}, "ground_state": {"method": "r²SCAN", "program": "our DFT code", "energy_above_hull_meV_per_atom": 49, "magnetic_order": "none"}, "notes_on_the_results": {"notes": ["Within 1.5 eV of the Fermi level the density of states, per eV and atom and averaged over about 0.1 eV, is highest (1.45) at −1.30 eV. Within 1.5 eV of the Fermi level it is lowest (0.30) at the upper end of that range."]}, "run_times": {"this_property": ["Our DFT code, r²SCAN single point with density of states (5 atoms, 11×11×11 k-mesh, 20×20×20 k-mesh for the density of states): 18 s on 16 vCPUs (AMD EPYC)."]}}